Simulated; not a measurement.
{"subject": "Segregation of Ta in place of Ti to the coherent interface of C54 TiSi2(001) with O-terminated α-quartz SiO2(0001)", "series": ["Guests in place of Ti at the coherent interface of C54 TiSi2(001) with O-terminated α-quartz SiO2(0001), in which the guest changes", "Ta in place of Ti at the interfaces of TiSi2 (C54), in which the other material or the faces that meet changes"], "method": "Plane-wave PAW r²SCAN, at a cutoff of 540 eV, with no spin–orbit coupling, zero-point energy or entropy. The periodic cell has 108 sites and one guest for every 0.59 nm² of the interface, 8.2 Å from its images. Its size is fixed, and its second interface, whose atoms are held, is 12.8 Å away across the TiSi2. The learned potential PET-MAD proposed forms at the interface from 38 starts. r²SCAN relaxed 7 of those forms, mostly the likeliest to be lowest. The perfect crystal, in a cell of 96 sites, was searched likewise. Throughout, the perfect crystal included, the guest replaces one Ti atom. It may prefer another sort of site, which isn't compared here. A guest beside a vacancy wasn't tried, and a large one may lie lower there. Nor was it tried on the sites of the SiO2 or inside that, where it may lie lower. Relaxations ran to 0.015 eV/Å, looser than the program's default, on 6 k-points with a Gaussian smearing of 0.25 eV. Each energy is a single point on 41 k-points, at a smearing of 0.15 eV, with a search for lower electronic states, extrapolated to no smearing. In those the program solves a few k-points and interpolates to the rest, which isn't its default, and the search's trials take a coarser mesh. The other cells' meshes are about as dense. The other methods are such single points on r²SCAN's lowest structures, scaled to their own volume of TiSi2: PBEsol (510 eV, lengths × 0.996) and RPBE (510 eV, lengths × 1.0114). Neighbours are an element's atoms up to 1.25 times as far as its nearest. A Bader charge is left out where the program warned that the basins are ill-defined. A segregation energy is a form's energy less that of the guest's lowest form in the perfect crystal, so a negative one means that the interface binds it. Whether the guest would dissolve or precipitate isn't tested.", "known_errors": "In our tests on 6 cases at interfaces, twice the area moved the lowest segregation energy by 0.04 eV on average (8% of the mean size, and at most 0.11 eV), and the change in the work of separation by 0.07 eV on average (8% of the mean size, and at most 0.18 eV). Harder searches on other potentials found a form over 0.05 eV lower, in the bulk or at the interface, in none of 20 random cases, and on the faces in 4 of 20. None of those tests had a compound wire or SiO2. ", "lab_check": "Too few measurements could be compared to pass or fail our segregation energies at interfaces. Against the only one, a loosely measured enthalpy at Al's interface with Al₂O₃, r²SCAN bound the guest too weakly, by 57% of the measured size.", "clean_interface": {"method": "r²SCAN", "surface_cells_of_wire_and_partner": [1, 1], "angle_between_their_shortest_lattice_vectors_deg": 0.1, "wire_strain_percent": 0, "partner_principal_strains_percent": [-2.9, -3.4], "wire_thickness_A": 12.8, "partner_thickness_A": 11.4, "wire_atoms_in_a_full_layer": 9, "wire_atoms_added_at_the_interface": -6, "wires_outer_layers": [{"atoms": 3, "spacing_from_the_partners_first_layer_A": 0.36}, {"atoms": 9, "spacing_from_the_partners_first_layer_A": 2.23}], "pairs_across_the_interface": {"Si-O": {"shortest_A": 1.65, "within_2.12_A": {"pairs_per_nm2": 6.8, "mean_A": 1.7}}, "Si-Si": {"shortest_A": 2.88}, "Ti-O": {"shortest_A": 1.94, "within_2.71_A": {"pairs_per_nm2": 11.9, "mean_A": 2.22}}, "Ti-Si": {"shortest_A": 2.91, "within_3.25_A": {"pairs_per_nm2": 3.4, "mean_A": 3.07}}}, "work_of_separation_J_m2": 6.42, "parted_face": "The faces keep the interface's own arrangement or number of atoms, so they aren't both perfect.", "work_of_adhesion_against_a_perfect_face_J_m2": 6.09, "work_of_parting_one_layer_within_the_wire_J_m2": 3.26, "bonds_that_the_partners_bare_face_formed_A": {"O-O": [1.61, 1.61, 1.61]}, "found_by": "learned potentials' searches over translations and the number of the wire's formula units, with the lowest forms relaxed in r²SCAN. The orientation and termination were chosen, and the interface was kept sharp."}, "in_the_perfect_crystal": [{"form": "in place of Ti", "r²SCAN": {"site_without_the_guest": {"neighbours": "10 Si at a mean 2.67 Å and 4 Ti at a mean 3.19 Å", "Voronoi_volume_A3": 14.0}, "guest_to_neighbours_A": {"Si": [2.58, 2.58, 2.58, 2.58, 2.76, 2.76, 2.76, 2.76, 2.79, 2.8], "Ti": [3.18, 3.18, 3.19, 3.19]}, "guest_Voronoi_volume_A3": 14.4, "largest_move_of_the_host_A": 0.04, "guest_Bader_charge_e": 0.87}}], "at_the_interface": [{"form": "in place of Ti, 3.5 Å from the plane", "such_places_per_nm2": 1.7, "r²SCAN": {"site_without_the_guest": {"neighbours": "10 Si at a mean 2.67 Å and 4 Ti at a mean 3.23 Å", "Voronoi_volume_A3": 14.1}, "guest_to_neighbours_A": {"Si": [2.58, 2.59, 2.59, 2.59, 2.74, 2.75, 2.76, 2.77, 2.77, 2.78], "Ti": [3.2, 3.21, 3.21, 3.29]}, "guest_Voronoi_volume_A3": 14.4, "largest_move_of_the_host_A": 0.06, "guest_Bader_charge_e": 0.88, "segregation_energy_eV": 0.13}}, {"form": "in place of Ti, 3.5 Å from the plane", "such_places_per_nm2": 1.7, "r²SCAN": {"site_without_the_guest": {"neighbours": "10 Si at a mean 2.67 Å and 4 Ti at a mean 3.21 Å", "Voronoi_volume_A3": 14.1}, "guest_to_neighbours_A": {"Si": [2.52, 2.58, 2.59, 2.66, 2.73, 2.73, 2.74, 2.79, 2.81, 2.81], "Ti": [3.14, 3.15, 3.23, 3.29]}, "guest_Voronoi_volume_A3": 14.4, "largest_move_of_the_host_A": 0.07, "guest_Bader_charge_e": 0.86, "segregation_energy_eV": 0.14}}, {"form": "in place of Ti, 3.5 Å from the plane", "such_places_per_nm2": 1.7, "r²SCAN": {"site_without_the_guest": {"neighbours": "10 Si at a mean 2.67 Å and 4 Ti at a mean 3.22 Å", "Voronoi_volume_A3": 14.1}, "guest_to_neighbours_A": {"Si": [2.56, 2.58, 2.59, 2.6, 2.74, 2.75, 2.75, 2.76, 2.76, 2.81], "Ti": [3.15, 3.2, 3.25, 3.29]}, "guest_Voronoi_volume_A3": 14.4, "largest_move_of_the_host_A": 0.05, "guest_Bader_charge_e": 0.85, "segregation_energy_eV": 0.15}}, {"form": "in place of Ti, 1.4 Å from the plane (the roomiest site)", "such_places_per_nm2": 1.7, "r²SCAN": {"site_without_the_guest": {"neighbours": "1 O at a mean 2.34 Å, 9 Si at a mean 2.74 Å and 3 Ti at a mean 3.15 Å", "Voronoi_volume_A3": 14.7}, "guest_to_neighbours_A": {"O": [2.41], "Si": [2.54, 2.55, 2.74, 2.75, 2.76, 2.77, 2.77, 2.81, 2.9], "Ti": [3.07, 3.13, 3.17]}, "guest_Voronoi_volume_A3": 14.7, "largest_move_of_the_host_A": 0.09, "guest_Bader_charge_e": 0.94, "segregation_energy_eV": 0.48}}, {"form": "in place of Ti, 1.2 Å from the plane", "such_places_per_nm2": 1.7, "r²SCAN": {"site_without_the_guest": {"neighbours": "1 O at a mean 2.04 Å and 8 Si at a mean 2.75 Å", "Voronoi_volume_A3": 14.4}, "guest_to_neighbours_A": {"O": [2.14], "Si": [2.59, 2.62, 2.64, 2.72, 2.77, 2.8, 2.81, 2.86]}, "guest_Voronoi_volume_A3": 14.4, "largest_move_of_the_host_A": 0.08, "guest_Bader_charge_e": 1.16, "segregation_energy_eV": 0.51}}, {"form": "in place of Ti, 1.3 Å from the plane", "such_places_per_nm2": 1.7, "r²SCAN": {"site_without_the_guest": {"neighbours": "1 O at a mean 2.18 Å and 9 Si at a mean 2.68 Å", "Voronoi_volume_A3": 14.0}, "guest_to_neighbours_A": {"O": [2.35], "Si": [2.52, 2.57, 2.62, 2.65, 2.65, 2.71, 2.73, 2.74, 2.83], "Ti": [3.1, 3.18]}, "guest_Voronoi_volume_A3": 14.0, "largest_move_of_the_host_A": 0.07, "segregation_energy_eV": 0.55}}, {"form": "in place of Ti, 0.6 Å from the plane, towards the SiO2 (the tightest site)", "such_places_per_nm2": 1.7, "r²SCAN": {"site_without_the_guest": {"neighbours": "2 O at a mean 1.97 Å and 4 Si at a mean 2.66 Å", "Voronoi_volume_A3": 11.9}, "guest_to_neighbours_A": {"O": [2.02, 2.07, 2.41], "Si": [2.43, 2.57, 2.63, 2.98]}, "guest_Voronoi_volume_A3": 11.9, "largest_move_of_the_host_A": 0.15, "guest_Bader_charge_e": 1.55, "segregation_energy_eV": 0.92}}], "lowest_form": {"segregation_energy_eV": {"r²SCAN": 0.13, "PBEsol": 0.13, "RPBE": 0.13}, "agreement": "The methods agree on the sign. In r²SCAN, PBEsol and RPBE the guest prefers the bulk. They span 0.00 eV, or 0% of the largest."}, "cohesion": {"method": "The cell is parted between its two materials by 13 Å of vacuum, with a dipole correction, and relaxed. The change in the work of separation is the guest's energy on the faces less that in its lowest form at the interface (Rice and Wang's measure), so a positive one strengthens it and a negative one embrittles it. This is ideal brittle parting, with no plasticity, and it matters only as far as the guest gathers there. r²SCAN relaxed 3 of the potential's forms on the faces. The two materials stay joined at the cell's second interface.", "lab_check": "This sort missed its lab check, of the sign of a guest's effect on adhesion. With the guest in the lowest form that counted on either face, r²SCAN (in some cases r²SCAN+rVV10) had the right sign in 12 of 13 cases where it lowers a measured adhesion, and in 6 of 11 where it raises one (3 of 11 before we found values on oxides' faces unsound, and stopped counting them). With the guest kept on the wire's face those were 9 of 13 and 9 of 11. Most of the measurements are loose, and a bare face can be far more reactive than a real one.", "doubts": ["The bare oxygen-rich face is far more reactive than a real one, and the lowest way of pairing its oxygens wasn't searched for.", "Some of these results are doubtful; see the notes after them."], "with_the_guest_on_the_face_of_the_wire": {"form": "in place of Ti, 4.1 Å beneath the outermost plane of the face of TiSi2", "r²SCAN": {"site_without_the_guest": {"neighbours": "10 Si at a mean 2.68 Å and 4 Ti at a mean 3.21 Å", "Voronoi_volume_A3": 14.2}, "guest_to_neighbours_A": {"Si": [2.58, 2.59, 2.59, 2.63, 2.75, 2.75, 2.76, 2.76, 2.78, 2.8], "Ti": [3.17, 3.21, 3.22, 3.24]}, "guest_Voronoi_volume_A3": 14.5, "largest_move_of_the_host_A": 0.07, "guest_Bader_charge_e": 0.88, "change_in_work_function_eV": 0.0, "segregation_energy_eV": 0.11}, "change_in_work_of_separation_eV_per_guest": {"r²SCAN": -0.03, "PBEsol": -0.03, "RPBE": -0.04}, "at_this_coverage": {"r²SCAN": {"J_m2": -0.01, "percent_of_the_clean_work": -0.1}}, "agreement": "In r²SCAN, PBEsol and RPBE the value is within 0.05 eV of zero."}, "with_the_guest_on_the_face_of_the_other_material": "No value is given. That parting may be the easier one.", "notes_on_the_results": {"doubts": ["In r²SCAN, on the faces, the cell without the guest is magnetic, which may be an artefact.", "The clean TiSi2 parts more easily within itself, so this isn't where the joint would break, and its own atoms may also gain by staying on the other face.", "So its faces are metastable, and the value of a guest that disturbs them is unsure by up to about 1.6 eV."]}}, "structure": {"about": "The lowest form at the interface, relaxed in r²SCAN, in Å, from the guest outwards. The interface is normal to z.", "cell": [[7.115, 4.132, 0.0], [-7.158, 4.132, 0.0], [-1.769, 0.437, 24.259]], "atoms": "Ta 0.00 0.00 0.00; Si -1.26 0.74 2.13; Si -0.03 -1.43 -2.16; Si 0.05 1.43 -2.16; Si 1.35 -0.79 2.06; Si -0.03 2.74 0.04; Si 0.04 -2.75 0.02; Si -2.37 1.42 0.00; Si 2.39 1.39 -0.02; Si 2.39 -1.40 -0.05; Si -2.41 -1.38 -0.02; Ti -2.38 0.01 -2.14; Ti -1.24 -2.07 2.12; Ti 2.38 0.00 -2.16; Ti 1.27 2.02 2.26; Si 3.55 0.61 2.00; Si -1.25 3.29 2.21; Si -2.33 -2.72 -2.16; Si 2.33 2.73 -2.16; Si -3.62 -0.72 2.10; Si 2.43 -2.74 -2.17; Si -1.14 -0.67 -4.27; Si 1.15 0.68 -4.30; Ti -3.59 2.02 2.22; Si -2.56 0.18 4.01; Ti -4.78 -0.01 -0.04; Ti 4.81 0.00 -0.03; Ti 1.21 -2.06 -4.28; Ti -1.19 2.07 -4.28; O 1.56 1.94 4.28; O -1.10 -2.43 4.43; Si 4.73 -1.39 -2.16; Si -0.15 -3.80 3.88; O -1.50 0.04 5.30; Si 1.22 3.46 -4.28; Si 3.62 -0.68 -4.29; Si -3.60 0.68 -4.31; Ti 3.57 1.78 4.09; O -3.30 1.71 4.35; Ti 3.56 2.07 -4.28; Si -0.96 -1.41 5.76; O 3.55 0.13 5.12; Si -5.92 0.79 2.11; Si 1.31 2.69 5.69; O 0.54 -1.32 6.27; Si -1.19 0.65 -6.39; Si 1.19 -0.66 -6.42; Ti -1.17 -2.05 -6.47; Ti 1.19 2.08 -6.47; Si 3.88 -1.33 5.64; O -1.80 2.78 6.28; O 0.52 1.91 6.86; Si 5.92 0.68 -4.29; Si 3.57 0.65 -6.39; Si -3.56 -0.66 -6.42; Si 1.21 -3.48 -6.39; Ti 7.14 0.00 -2.13; O -1.89 -2.05 6.92; O 2.93 -1.98 6.79; Ti 3.59 -2.05 -6.48; O -4.28 -1.28 6.28; Si 1.49 -1.85 7.48; Si -0.94 2.21 7.50; O -1.50 0.85 8.13; O -6.57 -0.06 5.30; Si -3.37 -1.83 7.53; O 3.21 0.91 8.10; Si 5.95 -0.66 -6.42; Si -2.16 1.35 -8.42; Ti 0.04 -0.06 -8.83; Si 0.23 -2.77 -8.42; O 1.44 -0.83 8.73; Si 2.59 1.36 -8.42; Si 2.34 -1.25 -8.61; Si -2.41 -1.25 -8.62; Si -0.06 2.88 -8.61; O -0.88 3.29 8.70; O -3.39 -0.78 8.74; Si 2.34 0.35 9.35; Si -2.42 0.35 9.37; Ti -4.72 -0.07 -8.83; Ti 4.79 -0.07 -8.83; O 1.38 1.48 9.97; O -6.18 0.88 8.07; O -0.91 -2.64 9.91; O -1.61 -1.19 -10.13; O 0.74 2.97 -10.11; O -3.35 1.52 9.96; O 0.39 0.46 -10.61; O -1.47 -0.20 10.54; O 3.12 -1.17 -10.12; O 3.33 -0.15 10.52; Si -0.89 -1.58 11.13; Si 0.85 1.83 -11.29; O -4.37 0.45 -10.61; Si 1.47 2.59 11.15; Si -1.50 -2.34 -11.31; Si -7.10 0.35 9.31; O 0.61 -1.39 11.68; O 5.14 0.43 -10.61; Si -3.29 2.61 11.16; Si 3.24 -2.31 -11.30; O 0.00 -2.50 -11.86; O -1.78 2.77 11.69; O -6.15 -0.16 10.51; O 2.36 1.71 -11.83; O -2.40 1.70 -11.84; O -4.13 -1.40 11.68"}, "run_times": ["relaxations with the learned potential PET-MAD, which propose the guest's sites, 3 runs (96 to 108 atoms): 50 to 175 s each on 16 vCPUs (AMD EPYC).", "r²SCAN relaxation, 16 runs (96 to 108 atoms): 78 to 896 s each on 8 vCPUs (AMD EPYC, AMD EPYC 9755, Intel Xeon).", "r²SCAN single point, with a search for lower electronic states, in the DFT code, 10 runs (96 to 108 atoms): 337 to 1,079 s each on 8 vCPUs (AMD EPYC, AMD EPYC 9755, Intel Xeon).", "PBEsol stresses of the perfect crystal, for its lattice, in the DFT code (6 atoms): 76 s on 16 vCPUs (AMD EPYC).", "PBEsol single point, with a search for lower electronic states, in the DFT code, 4 runs (96 to 108 atoms): 206 to 313 s each on 8 vCPUs (AMD EPYC, AMD EPYC 9755, Intel Xeon).", "RPBE stresses of the perfect crystal, for its lattice, in the DFT code (6 atoms): 59 s on 16 vCPUs (AMD EPYC).", "RPBE single point, with a search for lower electronic states, in the DFT code, 4 runs (96 to 108 atoms): 172 to 392 s each on 8 vCPUs (AMD EPYC, AMD EPYC 9755).", "r²SCAN single point, with a search for lower electronic states, in the DFT code (108 atoms): 41 s on one H200.", "r²SCAN single point, with a search for lower electronic states, in the DFT code, 2 runs (108 atoms): 42 to 43 s each on one H100.", "PBEsol single point, with a search for lower electronic states, in the DFT code (108 atoms): 27 s on one H100.", "PBEsol single point, with a search for lower electronic states, in the DFT code (108 atoms): 22 s on one H200.", "RPBE single point, with a search for lower electronic states, in the DFT code (108 atoms): 35 s on one H100.", "RPBE single point, with a search for lower electronic states, in the DFT code (108 atoms): 28 s on one H200."]}